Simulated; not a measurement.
{"series": "Sharp joins with Al-terminated CuAl2(001)", "what_changes": "the other conductor, and with it the match of the lattices", "about": "These values are gathered from the members' own records, and the series may have further members that aren't given here. A pair of members is compared in the methods that have both. The methods disagree on it if two put it in opposite orders, each by more than any stated margin, and it's otherwise too close to tell if one is within that margin. Signs are counted likewise. A percentage is null where the mean size is within the margin. Agreement between methods doesn't show that they're right.", "quantities": [{"quantity": "the specific resistance at 300 K, in fΩ m²", "methods_and_checks": ["Landauer transmission at zero bias between perfect leads, by plane-wave DFT, with every method on one structure. The value is 1/G − (1/G₁ + 1/G₂)/2, where G₁ and G₂ are the ballistic conductances of the two leads alone. This method missed its lab check. On sharp joins of 27 pairs of elemental metals, the main method differed from the resistances measured in cold, mostly sputtered multilayers by a factor of 1.8 on average, with 16 too high, and several off by over threefold. A magnet counted by a quarter of the sum of its two spins' resistances. Without the 4 pairs that mix most in those samples the mean factor was 1.6. Where two pairs' measurements differ by over 75%, it ordered them rightly 83% of the time. Through a layer of h-BN it was many orders of magnitude under the one measurement, whose transferred sheet may not have been in clean contact. We found no usable measurement for a conducting liner, a residue or a compound's join."], "members": [{"member": "Cu(001)", "note": "29:5 cells of Cu:CuAl2, with their closest rows 3° apart and strains of up to 0.7%. Other forms, in r²SCAN: 1.09 (0.02 J/m² higher).", "r²SCAN": 0.969, "PBEsol": 0.936, "LAK": 1.0}, {"member": "Mo(001)", "note": "4:1 cells of Mo:CuAl2, with their closest rows 45° apart and strains of up to 2.5%.", "r²SCAN": 4.5, "PBEsol": 4.33, "LAK": 4.81}], "agreement": {"margin": 0.02, "all methods": {"on_each_member's_sign": {"agree": 2, "disagree": 0}, "on_each_pair's_order": {"agree": 1, "disagree": 0}}, "PBEsol against r²SCAN": {"on_each_member's_sign": {"agree": 2, "disagree": 0}, "on_each_pair's_order": {"agree": 1, "disagree": 0}, "mean_difference": -0.101, "mean_absolute_difference_as_percent_of_the_mean_size": 3.7, "mean_absolute_difference_in_changes_between_members_as_percent_of_their_mean_size": 3.9}, "LAK against r²SCAN": {"on_each_member's_sign": {"agree": 2, "disagree": 0}, "on_each_pair's_order": {"agree": 1, "disagree": 0}, "mean_difference": 0.17, "mean_absolute_difference_as_percent_of_the_mean_size": 6.2, "mean_absolute_difference_in_changes_between_members_as_percent_of_their_mean_size": 7.9}}}, {"quantity": "the work of adhesion (the least, where several interfaces were parted), in J/m²", "methods_and_checks": ["Plane-wave DFT, at 0 K, with the other methods as single points. Works of adhesion missed our lab check, on 12 similar pairs, nearly all with Cu. Clean cells at 0 K differed from the measurements, most of which were made hot, by 99% of their size on average (10 too high)."], "members": [{"member": "Cu(001)", "note": "29:5 cells of Cu:CuAl2, with their closest rows 3° apart and strains of up to 0.7%.", "r²SCAN": 2.45, "PBEsol": 2.59, "RPBE": 1.88}, {"member": "Mo(001)", "note": "4:1 cells of Mo:CuAl2, with their closest rows 45° apart and strains of up to 2.5%.", "r²SCAN": 4.48, "PBEsol": 4.61, "RPBE": 3.86}], "agreement": {"margin": 0.05, "all methods": {"on_each_member's_sign": {"agree": 2, "disagree": 0}, "on_each_pair's_order": {"agree": 1, "disagree": 0}}, "PBEsol against r²SCAN": {"on_each_member's_sign": {"agree": 2, "disagree": 0}, "on_each_pair's_order": {"agree": 1, "disagree": 0}, "mean_difference": 0.135, "mean_absolute_difference_as_percent_of_the_mean_size": 3.9, "mean_absolute_difference_in_changes_between_members_as_percent_of_their_mean_size": 0.5}, "RPBE against r²SCAN": {"on_each_member's_sign": {"agree": 2, "disagree": 0}, "on_each_pair's_order": {"agree": 1, "disagree": 0}, "mean_difference": -0.595, "mean_absolute_difference_as_percent_of_the_mean_size": 17.2, "mean_absolute_difference_in_changes_between_members_as_percent_of_their_mean_size": 2.5}}}]}